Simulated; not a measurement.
{"formula": "Cs8Ga11", "space_group": "R-3c", "property": "band gap", "method": {"name": "HSE06, without phonons or spin–orbit coupling", "program": "dft", "known_error": "In our tests HSE06 closed several narrow gaps, of up to 0.3 eV, and an optical one of 0.75 eV. A zero can also be false where the real crystal has a lower symmetry."}, "caution": "The crystal's structure or ground state is in some doubt; see the notes after the results.", "structure": {"cell": {"a": 9.996, "c": 51.077}, "sites": [["Cs", "12c", 0, 0, 0.0781], ["Cs", "36f", 0.0292, 0.4034, 0.3105], ["Ga", "12c", 0, 0, 0.2067], ["Ga", "18e", 0.184, 0, 0.25], ["Ga", "36f", 0.0032, 0.2533, 0.7234]], "relaxed_in": "r²SCAN", "starting_structure": "a calculated one from the Materials Project"}, "values": {"band_gap_eV": 0.0}, "ground_state": {"method": "r²SCAN", "program": "dft", "energy_above_hull_meV_per_atom": 0, "band_gap_eV": 0.0, "magnetic_order": "ferromagnetic", "kind_of_order_is_decided_in_this_method": false}, "notes_on_the_results": {"notes": ["The bands touch, cross or nearly do, so any gap is under 0.05 eV.", "The band edges aren't followed once the gap has closed, so how far the bands overlap or have crossed is unknown.", "It isn't counted as a half-metal in HSE06: the minority spin has a gap of 1.08 eV, but the Fermi level lies at or beyond its upper edge.", "The remaining notes are on the crystal's structure and ground state.", "The magnetic order is undecided, since a rougher run with opposed spins, which are slight within the atomic spheres, ended near or below parallel spins and wasn't followed up. DFT often gives a metal weak moments that the real one lacks, so this one's may not be real."]}, "run_times": {"this_property": ["HSE06 single point with band energies (38 atoms, 4 k-points, bands at 3 k-points, spin-polarised): 4.1 min on 32 vCPUs (Intel Xeon)."]}}